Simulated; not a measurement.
{"formula": "CrNb2O6", "space_group": "C2/c", "property": "refractive index and optical absorption", "method": {"name": "r²SCAN+U by independent particles, moved to HSE06's gap, without excitons, local fields, phonons or spin–orbit coupling", "program": "dft", "known_error": "We have no test on magnets, and in our tests on 54 other crystals with direct gaps over 1.2 eV, it missed the refractive index measured below the gap by 3% on average."}, "notes": ["In a magnet one shift for all transitions is crude, and those within an ion's own shell, which colour many such crystals, are missing.", "The onsets share the error of HSE06's gap. In our tests on 44 magnetic insulators of 3d metals, HSE06 missed the measured gap, mostly an edge of absorption, by 0.7 eV on average, and was usually too wide.", "The remaining notes are on the crystal's structure and ground state.", "In our tests on oxides, the gap in r²SCAN with a U missed measured ones by 0.5 eV on average, and was about as often too wide as too narrow.", "r²SCAN+U can choose the wrong magnetic order, or give one to a crystal that really has none."], "caution": "The crystal's structure or ground state is in some doubt; see the notes after the results.", "structure": {"cell": {"a": 17.575, "b": 4.744, "c": 5.741, "beta": 99.62}, "sites": [["Cr", "4e", 0, 0.004, 0.25], ["Nb", "8f", 0.1712, 0.249, 0.6391], ["O", "8f", 0.0776, 0.0493, 0.5381], ["O", "8f", 0.1403, 0.4801, 0.8587], ["O", "8f", 0.2231, 0.0411, 0.3514]], "relaxed_in": "r²SCAN+U (U = 1 eV on Cr)", "starting_structure": "a calculated one from the Open Quantum Materials Database"}, "values": {"refractive_index_at_long_wavelengths": 2.24, "electronic_permittivity": 5.03, "refractive_index_at_589_nm": 2.37, "refractive_index_at_589_nm_by_polarisation": {"at 27° from c": 2.27, "along b": 2.31, "at 37° from a": 2.53}, "birefringence_at_long_wavelengths": 0.159, "birefringence_at_589_nm": 0.257, "abbe_number": 9.2, "onset_of_direct_absorption_at_1_per_μm_eV": 2.81, "onset_above_band_gap_eV": 0.05, "onset_of_direct_absorption_at_10_per_μm_eV": 3.07, "direct_absorption_at_589_nm_per_μm": 0, "efficiency_of_an_ideal_solar_cell_0.5_μm_thick_by_direct_absorption_percent": 6.9}, "ground_state": {"method": "r²SCAN+U", "program": "dft", "energy_above_hull_meV_per_atom": 50, "magnetic_order": "antiferromagnetic"}, "notes_on_the_results": {"notes": ["Every transition is moved up by 0.96 eV, which makes the least direct gap 2.79 eV, as in HSE06. The band gap in HSE06 is 2.76 eV, and without phonons nothing is absorbed between the two.", "The transition across r²SCAN+U's least direct gap is weak: its Kane energy 2|p|²/m is 0.05 eV, as a mean over polarisations. That is summed over the 2 transitions within about 0.03 eV of the lowest. The first transition at that point whose mean Kane energy is 1 eV or more lies 2.77 eV higher.", "The polarisations' onsets lie close together: their spread, from where one reaches 1 per μm to where all do, is 0.05 eV.", "Up to 10 eV, the mean ε₂, smoothed by 0.1 eV, has peaks of 2.6 at 3.4 eV and 7.2 at 6.3 eV.", "Sunlight (AM1.5G) offers 3.5 mA/cm² above the band gap of 2.76 eV, of which a film 500 nm thick on a mirror, with no reflection at its front, absorbs 3.1. With only the radiative loss of a perfect absorber with that gap, a film's efficiency would be 6.9%.", "The remaining notes are on the crystal's structure and ground state.", "Another structure of this formula, one built by analogy with a form of CrTa₂O₆, in space group P4_2/mnm, lies 46 meV per atom below the crystal."]}, "run_times": {"this_property": ["HSE06 single point with band energies (36 atoms, 20 k-points, bands at 8 k-points, spin-polarised): 67 s on 32 vCPUs (AMD EPYC).", "r²SCAN+U single point with independent-particle optics (36 atoms, 96 k-points, 48-point k-mesh for the optics, 315 bands, k·p interpolation between the k-points, spin-polarised): 3.3 min on 16 vCPUs (AMD EPYC).", "r²SCAN+U single point with independent-particle optics (36 atoms, 96 k-points, 1 k-point for the optics, 110 empty bands, spin-polarised): 82 s on 16 vCPUs (AMD EPYC).", "Together these used 1.8 vCPU-hours."]}}